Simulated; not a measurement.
{"formula": "C2H4N2O4", "space_group": "P-1", "property": "electric field gradients and quadrupole couplings", "method": {"name": "r²SCAN+rVV10", "program": "dft", "known_error": "In our tests on 74 crystals, 83 quadrupole couplings of various elements lay typically 10% from the measured ones, and within 25% four times in five, though small ones can be far off."}, "notes": ["The gradients are for atoms at rest. Vzz is the tensor's principal value of largest size. A coupling is the size of eQVzz/h, for the isotope's tabulated quadrupole moment Q (Stone, IAEA, INDC(NDS)-0833, 2021). A site's number counts its element's sites in the structure's order.", "Our tests had no ²H, and no ¹⁴N in a molecule. Where water or a CH₃, NH₃ or NH₄ group turns, a measured coupling is an average, and can be far smaller.", "The remaining notes are on the crystal's structure and ground state.", "In a crystal of molecules, the gap in r²SCAN+rVV10 was typically 35 to 45% narrower than by G₀W₀ in our tests."], "caution": "Some of these results are doubtful; see the notes after them.", "structure": {"cell": {"a": 7.41, "b": 7.492, "c": 8.301, "alpha": 80.45, "beta": 89.43, "gamma": 79.12}, "sites": [["C", "2i", 0.2171, 0.0618, 0.4154], ["C", "2i", 0.263, 0.1325, 0.1324], ["C", "2i", 0.2316, 0.6496, 0.1512], ["C", "2i", 0.282, 0.4968, 0.4247], ["H", "2i", 0.0951, 0.6134, 0.5882], ["H", "2i", 0.1148, 0.1772, 0.1191], ["H", "2i", 0.1476, 0.7788, 0.0943], ["H", "2i", 0.1971, 0.5361, 0.0992], ["H", "2i", 0.3314, 0.2495, 0.1258], ["H", "2i", 0.3157, 0.0489, 0.0409], ["H", "2i", 0.3768, 0.6545, 0.1391], ["H", "2i", 0.3997, 0.83, 0.5436], ["O", "2i", 0.0906, 0.1904, 0.4147], ["O", "2i", 0.1025, 0.055, 0.7351], ["O", "2i", 0.1699, 0.4306, 0.8382], ["O", "2i", 0.1827, 0.6316, 0.3213], ["O", "2i", 0.3106, 0.0139, 0.2883], ["O", "2i", 0.3111, 0.8095, 0.8097], ["O", "2i", 0.388, 0.2661, 0.7186], ["O", "2i", 0.4125, 0.3854, 0.3933], ["N", "2i", 0.2046, 0.5108, 0.5769], ["N", "2i", 0.2293, 0.9358, 0.709], ["N", "2i", 0.2593, 0.3937, 0.7197], ["N", "2i", 0.2925, 0.9364, 0.5519]], "relaxed_in": "r²SCAN+rVV10", "starting_structure": "a measured one from the Crystallography Open Database"}, "values": {"sites": {"C1": {"Vzz_1e21_V_per_m2": 2.11, "asymmetry": 0.81}, "C2": {"Vzz_1e21_V_per_m2": 5.66, "asymmetry": 0.01}, "C3": {"Vzz_1e21_V_per_m2": 5.68, "asymmetry": 0.02}, "C4": {"Vzz_1e21_V_per_m2": 2.1, "asymmetry": 0.88}, "H1": {"Vzz_1e21_V_per_m2": 2.96, "asymmetry": 0.21, "isotope": "2H", "quadrupole_coupling_size_MHz": 0.204, "highest_NQR_line_MHz": 0.164}, "H2": {"Vzz_1e21_V_per_m2": 2.76, "asymmetry": 0.1, "isotope": "2H", "quadrupole_coupling_size_MHz": 0.191, "highest_NQR_line_MHz": 0.148}, "H3": {"Vzz_1e21_V_per_m2": 2.82, "asymmetry": 0.08, "isotope": "2H", "quadrupole_coupling_size_MHz": 0.195, "highest_NQR_line_MHz": 0.15}, "H4": {"Vzz_1e21_V_per_m2": 2.77, "asymmetry": 0.09, "isotope": "2H", "quadrupole_coupling_size_MHz": 0.191, "highest_NQR_line_MHz": 0.148}, "H5": {"Vzz_1e21_V_per_m2": 2.76, "asymmetry": 0.08, "isotope": "2H", "quadrupole_coupling_size_MHz": 0.191, "highest_NQR_line_MHz": 0.147}, "H6": {"Vzz_1e21_V_per_m2": 2.78, "asymmetry": 0.09, "isotope": "2H", "quadrupole_coupling_size_MHz": 0.192, "highest_NQR_line_MHz": 0.149}, "H7": {"Vzz_1e21_V_per_m2": 2.76, "asymmetry": 0.1, "isotope": "2H", "quadrupole_coupling_size_MHz": 0.191, "highest_NQR_line_MHz": 0.148}, "H8": {"Vzz_1e21_V_per_m2": 2.95, "asymmetry": 0.21, "isotope": "2H", "quadrupole_coupling_size_MHz": 0.204, "highest_NQR_line_MHz": 0.163}, "O1": {"Vzz_1e21_V_per_m2": -14.1, "asymmetry": 0.44, "isotope": "17O", "quadrupole_coupling_size_MHz": 8.73, "highest_NQR_line_MHz": 2.53}, "O2": {"Vzz_1e21_V_per_m2": -21.6, "asymmetry": 0.83, "isotope": "17O", "quadrupole_coupling_size_MHz": 13.4, "highest_NQR_line_MHz": 3.65}, "O3": {"Vzz_1e21_V_per_m2": -21.1, "asymmetry": 0.91, "isotope": "17O", "quadrupole_coupling_size_MHz": 13.1, "highest_NQR_line_MHz": 3.52}, "O4": {"Vzz_1e21_V_per_m2": 16.1, "asymmetry": 0.36, "isotope": "17O", "quadrupole_coupling_size_MHz": 9.97, "highest_NQR_line_MHz": 2.92}, "O5": {"Vzz_1e21_V_per_m2": 16.1, "asymmetry": 0.38, "isotope": "17O", "quadrupole_coupling_size_MHz": 10.0, "highest_NQR_line_MHz": 2.92}, "O6": {"Vzz_1e21_V_per_m2": -21.5, "asymmetry": 0.87, "isotope": "17O", "quadrupole_coupling_size_MHz": 13.3, "highest_NQR_line_MHz": 3.59}, "O7": {"Vzz_1e21_V_per_m2": -21.5, "asymmetry": 0.86, "isotope": "17O", "quadrupole_coupling_size_MHz": 13.3, "highest_NQR_line_MHz": 3.59}, "O8": {"Vzz_1e21_V_per_m2": -13.6, "asymmetry": 0.4, "isotope": "17O", "quadrupole_coupling_size_MHz": 8.44, "highest_NQR_line_MHz": 2.46}, "N1": {"Vzz_1e21_V_per_m2": -10.4, "asymmetry": 0.77, "Vzz_axis": "at 89° to the line to its nearest atom, an H", "isotope": "14N", "quadrupole_coupling_size_MHz": 5.13, "highest_NQR_line_MHz": 4.84}, "N2": {"Vzz_1e21_V_per_m2": 1.52, "asymmetry": 0.23, "Vzz_axis": "at 63° to its shortest bond (to O)", "isotope": "14N", "quadrupole_coupling_size_MHz": 0.75, "highest_NQR_line_MHz": 0.606}, "N3": {"Vzz_1e21_V_per_m2": 1.43, "asymmetry": 0.31, "Vzz_axis": "at 63° to its shortest bond (to O)", "isotope": "14N", "quadrupole_coupling_size_MHz": 0.706, "highest_NQR_line_MHz": 0.584}, "N4": {"Vzz_1e21_V_per_m2": -10.6, "asymmetry": 0.74, "Vzz_axis": "at 89° to the line to its nearest atom, an H", "isotope": "14N", "quadrupole_coupling_size_MHz": 5.24, "highest_NQR_line_MHz": 4.9}}}, "ground_state": {"method": "r²SCAN+rVV10", "program": "dft", "energy_above_hull_meV_per_atom": 475, "magnetic_order": "none"}, "notes_on_the_results": {"notes": ["By Löwdin's projections, N1's p orbital along the axis of Vzz holds 1.62 electrons, and the two across it 1.18 each on average; N2's p orbital along the axis of Vzz holds 1.03 electrons, and the two across it 1.08 each on average; N4's p orbital along the axis of Vzz holds 1.63 electrons, and the two across it 1.18 each on average. These counts move charge from anions to cations, so they compare only between sites with like neighbours, and to about 0.03 electron. In our tests such counts followed large changes of a gradient, but not always those of about 10%.", "Where the asymmetry is near 1, Vzz's sign and axis say little.", "The remaining notes are on the crystal's structure and ground state.", "Its volume ends 6% smaller than in the measured structure from which it began. The calculation leaves out thermal and zero-point expansion."]}, "run_times": {"this_property": ["r²SCAN+rVV10 single point with electric field gradients (48 atoms, 96 k-points): 21 s on 16 vCPUs (Intel Xeon).", "r²SCAN+rVV10 single point (48 atoms, 96 k-points): 26 s on 16 vCPUs (AMD EPYC).", "Together these used 13 vCPU-minutes."]}}